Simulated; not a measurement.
{"formula": "MnSn2O2Br2", "space_group": "C2/m", "property": "magnetocrystalline anisotropy and orbital moments", "method": {"name": "r²SCAN with spin–orbit coupling, in the projected form, by second variation", "program": "dft", "known_error": "On insulators with first-row d³ or high-spin d⁵ ions in our tests, it missed the measured anisotropy by up to 0.35 meV per magnetic atom. On eight of those in the DFT code, second variation missed by up to 0.13 meV, which was half of that crystal's measured value, and gave the wrong sign for one with a tiny anisotropy. r²SCAN has no unique form for spins that can tilt. On 60 random magnets with small cells, in the DFT code but with older PAW data and coarser k-meshes, the spin–orbit part in its multicollinear form, which we trust less, differed from the projected form's by a median of 21%, and had the other sign for 6. In the projected form, second variation came within 10% of self-consistent runs for 56 of the 58 of those that had both."}, "notes": ["These values belong to the calculated collinear order, which may well not be the real one, and another order would have others.", "None of the insulators with first-row d³ or high-spin d⁵ ions that we set against measurement had a measured anisotropy over 0.3 meV per magnetic atom. Where the calculated one was larger, PBE and r²SCAN have differed by as much as a factor of two or three.", "The anisotropy is for 0 K, and includes the dipolar energy. We haven't tested the orbital moments against measurements.", "The remaining notes are on the crystal's structure and ground state.", "In our tests on oxides, the gap in r²SCAN with a U missed measured ones by 0.5 eV on average, and was about as often too wide as too narrow.", "r²SCAN+U+rVV10 can choose the wrong magnetic order, or give one to a crystal that really has none."], "structure": {"cell": {"a": 12.128, "b": 3.682, "c": 8.159, "beta": 124.89}, "sites": [["Mn", "2a", 0, 0, 0], ["Sn", "4i", 0.1841, 0, 0.7822], ["O", "4i", 0.1932, 0, 0.0565], ["Br", "4i", 0.4194, 0, 0.71]], "relaxed_in": "r²SCAN+U+rVV10 (U = 1.7 eV on Mn)", "starting_structure": "a calculated one from the Alexandria database"}, "values": {"anisotropy_constant_MJ_per_m3": 0.37, "anisotropy_energy_meV_per_magnetic_atom": 0.34, "easy_axis": "[1 −0.04 0.30]", "hard_axis": "[0 1 −0.01]", "direction_is_clear_of_the_known_error": false, "orbital_moments_μB": {"spins along [1 −0.04 0.30]": {"Mn": 0.013}, "spins along [0.28 0.04 1]": {"Mn": 0.006}}}, "ground_state": {"method": "r²SCAN+U+rVV10", "program": "dft", "energy_above_hull_meV_per_atom": 7, "magnetic_order": "antiferromagnetic"}, "notes_on_the_results": {"notes": ["In the calculated order, spins are opposed in all of the Mn–Mn pairs at 3.68 Å. The real crystal's pattern can be another.", "Spin–orbit coupling is added to the collinear state by second variation. In r²SCAN the spin moments within atomic spheres are Mn ±4.10, O ±0.03 μB. This calculation leaves out the U, so its moments and gap differ from the ground state's. Without spin–orbit coupling, and on a rough k-mesh, the gap is about 2.1 eV.", "The easiest direction comes out as [1 −0.04 0.30]. Spins along [0.28 0.04 1] cost 0.345 meV per magnetic atom more, and along [0 1 −0.01], the hardest, 0.400. The barrier between the first two is K = 0.370 MJ/m³, to within about 0.001 from the k-points and their smearing. In our tests on insulators semilocal functionals have missed by as much as this K, so which direction is easiest is in some doubt. The order has less symmetry than the crystal, and this is for the domain whose spins are reversed by the shortest step along [110] and kept by that along [1 −1 0].", "In meV per magnetic atom, the energy along [0.28 0.04 1] less that along [1 −0.04 0.30] is made of +0.328 from spin–orbit coupling in second variation and +0.017 from the dipolar fields between the atoms (without a sample's shape). Half the change in each element's spin–orbit energy is Mn +0.210, Sn +0.034, O −0.011, Br +0.095. That splits what two elements cause together equally between them, and would add up to the first part if second order were exact.", "Orbital moments are means over a site's atoms, projected on orthogonalised (Löwdin) atomic orbitals, in second variation, and positive where parallel to the atom's spin.", "The dipolar part is summed over the spin density of the run without spin–orbit coupling. It leaves out each atom's field on itself, taking an atom to be all the points that lie nearest to it. With touching spheres as the atoms, it would be −0.003 meV per magnetic atom, in place of +0.017.", "In its projected form, r²SCAN sees the spin density only along the direction that is being tested, so a tilt of the spins away from that direction has no exchange field.", "The finest k-mesh has 288 points, with a smearing of 0.05 eV. The directions are compared by their free energies at that smearing. The PAW data and the cutoff, of 594 eV, are the defaults of the DFT code."]}, "run_times": {"this_property": ["r²SCAN single point (14 atoms, 36 k-points, spin-polarised): 16 s on 4 vCPUs (Intel Xeon).", "NumPy and SciPy, dipolar sum over the spin density: 8 s on 4 vCPUs (Intel Xeon).", "r²SCAN single point with force-theorem magnetic anisotropy, continued from the converged state (14 atoms, 36 k-points, 288-point k-mesh for the non-self-consistent bands, spin-polarised): 3.6 min on 4 vCPUs (Intel Xeon).", "Together these used 16 vCPU-minutes."]}}